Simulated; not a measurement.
{"formula": "C5H9NO2PbS", "space_group": "P2_1", "property": "phonon spectrum", "method": {"name": "harmonic phonons by finite displacements in r²SCAN+rVV10", "program": "The DFT code for the forces and phonopy 4.13 for the interpolation, with our own scripts for the force constants and sums", "known_error": "In our tests of r²SCAN on insulators without moments, the highest optical frequency at Γ, without any longitudinal shift, was typically 1.3% from the measured one (91 crystals) and the entropy at 298 K 1.2% (62), with nine in ten within about 6 and 4%, but one soft polar mode was 30% too low."}, "notes": ["The force constants are from frozen waves at 8 distinct wavevectors, on a superlattice that is at least 12 Å across.", "The LO–TO splitting is from Born charges and ε∞ found by perturbation theory with r²SCAN.", "The optical frequencies at Γ are without the shift of the longitudinal modes.", "The sums over the modes are given whether or not the crystal survives to each temperature, and leave out anharmonicity and thermal expansion.", "An instability between the calculated wavevectors could be missed, as could a weak one to a uniform strain.", "The Debye temperature is that of a Debye spectrum with the same mean frequency, and can lie far from the usual one, which rests on the sound waves.", "The dispersion's lines are in the reciprocal axes of the conventional cell, and run from Γ up to the wave that doubles the primitive cell. A point with * is interpolated, which is least sure for the lowest branches, and can make a real mode imaginary. At ζ = 0 the longitudinal modes have their shift for that direction. Only the lowest and the highest modes are listed, and … stands for the rest.", "Wavevectors q are in the reciprocal axes of the conventional cell.", "The vibrations are calculated without spin–orbit coupling, which can shift them with such heavy atoms.", "The remaining notes are on the crystal's structure and ground state.", "The gap in r²SCAN+rVV10 is typically 20 to 30% too narrow, by our tests.", "With spin–orbit coupling a gap in r²SCAN+rVV10 is usually too narrow, so it needn't be nearer the real one than the gap without."], "caution": "Some of these results are doubtful; see the notes after them.", "structure": {"cell": {"a": 6.211, "b": 6.139, "c": 10.131, "beta": 108.01}, "sites": [["N", "2a", 0.046, 0.0026, 0.3268], ["H", "2a", 0.0476, 0.6464, 0.8743], ["H", "2a", 0.0471, 0.8471, 0.2899], ["H", "2a", 0.1099, 0.5268, 0.6606], ["H", "2a", 0.2004, 0.9136, 0.0378], ["H", "2a", 0.2258, 0.3012, 0.0078], ["H", "2a", 0.29, 0.7871, 0.2032], ["H", "2a", 0.3455, 0.4803, 0.1486], ["H", "2a", 0.4929, 0.8949, 0.1314], ["H", "2a", 0.4802, 0.7919, 0.9027], ["Pb", "2a", 0.2942, 0.1108, 0.5583], ["C", "2a", 0.0375, 0.3929, 0.2815], ["C", "2a", 0.078, 0.1666, 0.2287], ["C", "2a", 0.3128, 0.1418, 0.2067], ["C", "2a", 0.3245, 0.9198, 0.1414], ["C", "2a", 0.3531, 0.3163, 0.11], ["O", "2a", 0.0199, 0.0462, 0.8015], ["O", "2a", 0.0624, 0.4081, 0.4116], ["S", "2a", 0.4578, 0.6497, 0.6245]], "relaxed_in": "r²SCAN+rVV10", "starting_structure": "a measured one from the Crystallography Open Database"}, "values": {"has_imaginary_modes": null, "highest_frequency_cm-1": 3357, "optical_frequencies_at_gamma_cm-1": [53, 55, 64, 64, 65, 80, 86, 109, 112, 119, 121, 130, 138, 157, 162, 168, 187, 202, 216, 220, 248, 251, 258, 290, 297, 305, 311, 333, 341, 367, 371, 392, 393, 400, 405, 423, 426, 450, 451, 554, 560, 600, 602, 681, 684, 696, 700, 770, 772, 887, 889, 915, 916, 944, 948, 965, 967, 1026, 1027, 1068, 1074, 1095, 1095, 1136, 1137, 1174, 1176, 1208, 1209, 1232, 1239, 1316, 1317, 1330, 1336, 1376, 1380, 1386, 1388, 1408, 1408, 1452, 1453, 1461, 1477, 1481, 1492, 1496, 1499, 1618, 1624, 1654, 1656, 2980, 2980, 3009, 3009, 3018, 3018, 3085, 3088, 3090, 3093, 3122, 3122, 3149, 3149, 3286, 3287, 3352, 3352], "highest_longitudinal_frequency_at_gamma_cm-1": 3357, "frequencies_at_zone_boundary_cm-1": {"q = (0, 0, 1/2)": [19, 21, 39, 51, 55, 59, 61, 66, 79, 84, 110, 117, 121, 126, 127, 139, 147, 162, 179, 186, 202, 217, 218, 249, 251, 262, 290, 296, 307, 310, 333, 342, 369, 370, 392, 393, 402, 405, 424, 425, 450, 451, 557, 558, 599, 604, 682, 684, 697, 699, 771, 772, 887, 889, 915, 916, 945, 948, 965, 968, 1026, 1028, 1069, 1073, 1096, 1097, 1134, 1139, 1175, 1176, 1209, 1209, 1237, 1237, 1316, 1317, 1331, 1337, 1380, 1381, 1387, 1389, 1408, 1409, 1452, 1453, 1461, 1477, 1482, 1492, 1496, 1499, 1626, 1630, 1655, 1656, 2980, 2980, 3009, 3009, 3018, 3018, 3085, 3088, 3090, 3094, 3122, 3122, 3149, 3149, 3286, 3287, 3352, 3353], "q = (1/2, 0, 1/2)": [33, 38, 44, 48, 54, 56, 59, 75, 80, 90, 110, 115, 118, 120, 130, 140, 149, 160, 197, 200, 206, 222, 238, 242, 255, 257, 290, 292, 305, 306, 327, 331, 368, 371, 390, 392, 402, 405, 419, 427, 454, 456, 558, 559, 600, 604, 682, 685, 697, 697, 772, 772, 885, 889, 914, 914, 946, 947, 965, 967, 1024, 1030, 1070, 1073, 1095, 1099, 1137, 1141, 1176, 1176, 1209, 1210, 1236, 1238, 1315, 1317, 1330, 1332, 1376, 1380, 1386, 1388, 1409, 1409, 1452, 1453, 1468, 1470, 1489, 1490, 1495, 1497, 1619, 1622, 1655, 1655, 2980, 2980, 3009, 3009, 3018, 3018, 3085, 3088, 3091, 3093, 3122, 3122, 3149, 3149, 3289, 3293, 3352, 3355], "q = (1/2, 1/2, 1/2)": [36, 36, 52, 52, 61, 61, 79, 79, 98, 98, 123, 123, 132, 132, 142, 142, 156, 156, 193, 193, 215, 215, 232, 232, 270, 270, 288, 288, 308, 308, 324, 324, 368, 368, 393, 393, 411, 411, 420, 420, 455, 455, 558, 558, 602, 602, 680, 680, 702, 702, 775, 775, 884, 884, 907, 907, 944, 944, 964, 964, 1026, 1026, 1072, 1072, 1095, 1095, 1133, 1133, 1176, 1176, 1205, 1205, 1234, 1234, 1317, 1317, 1327, 1327, 1382, 1382, 1389, 1389, 1407, 1407, 1464, 1464, 1469, 1469, 1481, 1481, 1494, 1494, 1624, 1624, 1654, 1654, 2980, 2980, 3010, 3010, 3018, 3018, 3087, 3087, 3091, 3091, 3122, 3122, 3150, 3150, 3293, 3293, 3352, 3352], "q = (1/2, 1/2, 0)": [37, 37, 49, 49, 59, 59, 79, 79, 100, 100, 123, 123, 133, 133, 140, 140, 158, 158, 192, 192, 214, 214, 232, 232, 269, 269, 288, 288, 307, 307, 324, 324, 368, 368, 393, 393, 412, 412, 419, 419, 455, 455, 558, 558, 602, 602, 680, 680, 702, 702, 775, 775, 884, 884, 907, 907, 944, 944, 964, 964, 1026, 1026, 1073, 1073, 1095, 1095, 1134, 1134, 1176, 1176, 1205, 1205, 1234, 1234, 1317, 1317, 1326, 1326, 1382, 1382, 1389, 1389, 1407, 1407, 1464, 1464, 1469, 1469, 1481, 1481, 1494, 1494, 1624, 1624, 1654, 1654, 2980, 2980, 3010, 3010, 3018, 3018, 3087, 3087, 3092, 3092, 3122, 3122, 3150, 3150, 3293, 3293, 3352, 3352], "q = (1/2, 0, 0)": [40, 41, 47, 49, 54, 56, 61, 68, 80, 87, 112, 117, 120, 123, 127, 138, 151, 164, 194, 200, 204, 221, 237, 243, 254, 259, 289, 293, 303, 308, 328, 330, 369, 370, 388, 395, 401, 404, 422, 425, 454, 456, 558, 558, 602, 603, 682, 685, 695, 699, 772, 772, 885, 888, 914, 915, 946, 947, 965, 966, 1024, 1030, 1069, 1074, 1095, 1099, 1136, 1141, 1175, 1176, 1210, 1210, 1235, 1239, 1315, 1316, 1330, 1332, 1375, 1381, 1385, 1388, 1409, 1409, 1453, 1453, 1468, 1470, 1489, 1489, 1494, 1497, 1620, 1623, 1654, 1657, 2980, 2980, 3009, 3009, 3018, 3018, 3086, 3088, 3090, 3093, 3122, 3122, 3149, 3149, 3289, 3293, 3353, 3353], "q = (0, 1/2, 0)": [42, 42, 49, 49, 57, 57, 72, 72, 89, 89, 125, 125, 130, 130, 150, 150, 165, 165, 180, 180, 211, 211, 230, 230, 268, 268, 293, 293, 309, 309, 333, 333, 368, 368, 395, 395, 411, 411, 423, 423, 452, 452, 558, 558, 601, 601, 681, 681, 702, 702, 775, 775, 885, 885, 908, 908, 944, 944, 964, 964, 1027, 1027, 1072, 1072, 1092, 1092, 1132, 1132, 1176, 1176, 1205, 1205, 1234, 1234, 1317, 1317, 1329, 1329, 1381, 1381, 1390, 1390, 1407, 1407, 1463, 1463, 1467, 1467, 1481, 1481, 1495, 1495, 1626, 1626, 1654, 1654, 2980, 2980, 3010, 3010, 3018, 3018, 3086, 3086, 3092, 3092, 3122, 3122, 3150, 3150, 3289, 3289, 3355, 3355], "q = (0, 1/2, 1/2)": [45, 45, 51, 51, 54, 54, 72, 72, 86, 86, 122, 122, 135, 135, 146, 146, 165, 165, 181, 181, 211, 211, 231, 231, 267, 267, 294, 294, 308, 308, 333, 333, 368, 368, 394, 394, 411, 411, 424, 424, 452, 452, 558, 558, 601, 601, 681, 681, 702, 702, 775, 775, 885, 885, 908, 908, 944, 944, 964, 964, 1027, 1027, 1072, 1072, 1092, 1092, 1132, 1132, 1176, 1176, 1205, 1205, 1234, 1234, 1317, 1317, 1329, 1329, 1382, 1382, 1389, 1389, 1407, 1407, 1462, 1462, 1467, 1467, 1481, 1481, 1495, 1495, 1628, 1628, 1654, 1654, 2980, 2980, 3010, 3010, 3018, 3018, 3086, 3086, 3092, 3092, 3122, 3122, 3150, 3150, 3289, 3289, 3355, 3355]}, "dispersion_cm-1": {"(ζ, 0, 0)": {"ζ = 0": [0, 0, 0, 55, 58, 63, 64, 67, 80, 88, 109, 114, 119, 121, 130, 138, 162, "…", 3149, 3286, 3294, 3352, 3355], "ζ = 1/4*": [23, 25, 38, 55, 56, 58, 62, 68, 80, 87, 111, 117, 119, 121, 128, "…", 3149, 3288, 3293, 3353, 3354], "ζ = 1/2": [39, 41, 47, 49, 54, 56, 61, 68, 80, 87, 112, 117, 120, 123, 127, "…", 3149, 3149, 3289, 3293, 3353, 3353]}, "(0, ζ, 0)": {"ζ = 0": [0, 0, 0, 53, 58, 64, 65, 73, 80, 86, 112, 118, 121, 129, 138, 144, 157, "…", 3149, 3287, 3288, 3352, 3357], "ζ = 1/4*": [20, 28, 38, 53, 55, 62, 64, 75, 95, 101, 110, 114, 124, 133, 141, "…", 3149, 3288, 3288, 3353, 3356], "ζ = 1/2": [42, 42, 49, 49, 57, 57, 72, 72, 89, 89, 125, 125, 130, 130, 150, 150, 165, 165, 180, 180, 211, 211, 230, 230, 268, 268, 293, 293, 309, 309, "…", 3092, 3092, 3122, 3122, 3150, 3150, 3289, 3289, 3355, 3355]}, "(0, 0, ζ)": {"ζ = 0": [0, 0, 0, 53, 55, 63, 64, 65, 80, 87, 109, 115, 119, 123, 130, 139, 158, "…", 3149, 3286, 3287, 3352, 3353], "ζ = 1/4*": [13, 15, 26, 53, 55, 60, 63, 67, 79, 85, 109, 117, 119, 125, 128, "…", 3149, 3286, 3287, 3352, 3353], "ζ = 1/2": [19, 21, 39, 51, 55, 59, 61, 66, 79, 84, 110, 117, 121, 126, 127, "…", 3149, 3286, 3287, 3352, 3353]}}, "density_of_states": {"bin_width_cm-1": 200, "percent_of_modes": [18, 14, 7, 7, 7, 9, 11, 9, 4, 0, 0, 0, 0, 0, 2, 11, 4]}, "mean_frequency_cm-1": 1119, "mean_frequency_by_element_cm-1": {"N": 669, "H": 1679, "Pb": 71, "C": 843, "O": 472, "S": 260}, "debye_temperature_of_the_mean_frequency_K": 2147, "widest_gap_cm-1": 1322, "branch_groups": [{"branches": 26, "range_cm-1": [0, 270], "kinetic_energy_percent": {"O": 24, "Pb": 23, "C": 22, "S": 14, "H": 13}}, {"branches": 4, "range_cm-1": [287, 311], "kinetic_energy_percent": {"H": 39, "C": 28, "N": 14, "S": 10}}, {"branches": 2, "range_cm-1": [324, 342], "kinetic_energy_percent": {"H": 49, "S": 24, "N": 14}}, {"branches": 2, "range_cm-1": [367, 371], "kinetic_energy_percent": {"S": 34, "C": 31, "H": 26}}, {"branches": 4, "range_cm-1": [388, 412], "kinetic_energy_percent": {"C": 29, "H": 26, "N": 21, "O": 19}}, {"branches": 2, "range_cm-1": [419, 430], "kinetic_energy_percent": {"C": 40, "H": 20, "O": 18, "N": 17}}, {"branches": 2, "range_cm-1": [450, 456], "kinetic_energy_percent": {"C": 37, "O": 27, "H": 19, "N": 12}}, {"branches": 2, "range_cm-1": [554, 561], "kinetic_energy_percent": {"C": 54, "H": 18, "S": 16}}, {"branches": 2, "range_cm-1": [599, 604], "kinetic_energy_percent": {"C": 36, "N": 24, "H": 18, "O": 14}}, {"branches": 2, "range_cm-1": [680, 685], "kinetic_energy_percent": {"H": 77, "N": 13}}, {"branches": 2, "range_cm-1": [695, 702], "kinetic_energy_percent": {"C": 55, "O": 19, "H": 16}}, {"branches": 2, "range_cm-1": [770, 775], "kinetic_energy_percent": {"C": 55, "O": 34}}, {"branches": 2, "range_cm-1": [884, 889], "kinetic_energy_percent": {"C": 66, "H": 26}}, {"branches": 2, "range_cm-1": [907, 916], "kinetic_energy_percent": {"C": 56, "H": 22, "O": 21}}, {"branches": 2, "range_cm-1": [944, 948], "kinetic_energy_percent": {"H": 49, "C": 42}}, {"branches": 2, "range_cm-1": [963, 968], "kinetic_energy_percent": {"H": 51, "C": 45}}, {"branches": 2, "range_cm-1": [1024, 1030], "kinetic_energy_percent": {"H": 67, "C": 28}}, {"branches": 2, "range_cm-1": [1068, 1074], "kinetic_energy_percent": {"C": 54, "N": 22, "H": 22}}, {"branches": 2, "range_cm-1": [1092, 1099], "kinetic_energy_percent": {"H": 84}}, {"branches": 2, "range_cm-1": [1132, 1141], "kinetic_energy_percent": {"H": 61, "C": 35}}, {"branches": 2, "range_cm-1": [1174, 1176], "kinetic_energy_percent": {"C": 72, "H": 27}}, {"branches": 2, "range_cm-1": [1205, 1210], "kinetic_energy_percent": {"C": 59, "H": 39}}, {"branches": 2, "range_cm-1": [1232, 1239], "kinetic_energy_percent": {"H": 79, "C": 19}}, {"branches": 2, "range_cm-1": [1315, 1317], "kinetic_energy_percent": {"H": 72, "C": 21}}, {"branches": 2, "range_cm-1": [1326, 1338], "kinetic_energy_percent": {"H": 47, "C": 35, "O": 15}}, {"branches": 4, "range_cm-1": [1375, 1390], "kinetic_energy_percent": {"H": 52, "C": 37}}, {"branches": 2, "range_cm-1": [1407, 1409], "kinetic_energy_percent": {"H": 82, "C": 18}}, {"branches": 8, "range_cm-1": [1452, 1499], "kinetic_energy_percent": {"H": 95}}, {"branches": 2, "range_cm-1": [1618, 1635], "kinetic_energy_percent": {"C": 65, "O": 29}}, {"branches": 2, "range_cm-1": [1654, 1658], "kinetic_energy_percent": {"H": 90}}, {"branches": 2, "range_cm-1": [2980, 2980], "kinetic_energy_percent": {"H": 92}}, {"branches": 2, "range_cm-1": [3009, 3010], "kinetic_energy_percent": {"H": 97}}, {"branches": 2, "range_cm-1": [3017, 3018], "kinetic_energy_percent": {"H": 97}}, {"branches": 4, "range_cm-1": [3085, 3094], "kinetic_energy_percent": {"H": 91}}, {"branches": 2, "range_cm-1": [3122, 3122], "kinetic_energy_percent": {"H": 91}}, {"branches": 2, "range_cm-1": [3149, 3150], "kinetic_energy_percent": {"H": 91}}, {"branches": 2, "range_cm-1": [3286, 3294], "kinetic_energy_percent": {"H": 95}}, {"branches": 2, "range_cm-1": [3352, 3357], "kinetic_energy_percent": {"H": 91}}], "zero_point_energy_meV_per_atom": 208.1, "vibrational_free_energy_meV_per_atom": {"50 K": 208, "100 K": 206, "200 K": 200, "298 K": 190, "600 K": 138, "1000 K": 32}, "vibrational_entropy_J_per_K_mol_atoms": {"50 K": 1.6, "100 K": 4.0, "200 K": 8.3, "298 K": 11.9, "600 K": 20.8, "1000 K": 29.8}, "isochoric_heat_capacity_J_per_K_mol_atoms": {"50 K": 2.4, "100 K": 4.7, "200 K": 7.8, "298 K": 10.2, "600 K": 15.6, "1000 K": 19.4}, "isochoric_specific_heat_at_298_K_J_per_g_K": 0.545, "mean_on_site_force_constant_N_per_m": {"N": 748, "H": 232, "Pb": 98, "C": 773, "O": 397, "S": 169}, "rms_displacement_along_one_axis_at_298_K_Å": null, "rms_displacement_along_one_axis_at_0_K_Å": null, "rms_displacement_by_axis_at_298_K_Å": null}, "ground_state": {"method": "r²SCAN+rVV10", "program": "dft", "energy_above_hull_meV_per_atom": 123, "magnetic_order": "none"}, "notes_on_the_results": {"notes": ["The zone's boundary is listed only where a wave doubles the cell. The softest mode there has 69% of its kinetic energy on Pb and 10% on C, and moves the atoms mostly along b.", "A mode at Γ or on the zone's boundary is too soft, beside the calculation's noise, to be sure of its frequency or that it's real, so the displacements are unsettled and may be far off, and the sums at 50 to 200 K are less sure than the rest."]}, "run_times": {"this_property": ["r²SCAN+rVV10 single point, 514 runs: from 8 s (38 atoms, 64 k-points) to 1.8 min (76 atoms, 32 k-points) on 16 vCPUs, summing to 4.6 h.", "r²SCAN DFPT permittivity and Born charges with their ground state (38 atoms, 24 k-points, further k-points of its own for the field's response): 43 s on 16 vCPUs (Intel Xeon).", "phonopy, phonon spectrum and thermal properties from given force constants (38 atoms): 13 s on 4 vCPUs (AMD EPYC).", "phonopy, phonon density of states from given force constants (38 atoms): 5 s on 4 vCPUs (AMD EPYC).", "phonopy, phonon dispersion from given force constants (38 atoms): 2 s on 4 vCPUs (AMD EPYC).", "Together these used 74 vCPU-hours."]}}